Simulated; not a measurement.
{"formula": "Sc2SnS", "space_group": "R3m", "property": "Mössbauer parameters", "of": {"nucleus": "119Sn"}, "method": {"name": "r²SCAN", "program": "dft", "known_error": "In our tests its isomer shifts missed 27 measured ones by 0.12 mm/s on average, and its splittings were typically a quarter off, and too large for tin(II)."}, "notes": ["The parameters are for atoms at rest. Velocities are for the γ ray of 23.87 keV. The splitting has the sign of eQVzz, for the excited level's tabulated quadrupole moment Q of −132 mb (Stone, IAEA, INDC(NDS)-0833, 2021).", "The isomer shift is against CaSnO₃ or SnO₂, from the density at the nucleus by a straight line that is fitted to the measured shifts of 27 sites. How well it ranks similar crystals hasn't been tested.", "Spin–orbit coupling is left out, which can move the gradients at and beside Sn. In our tests it moved some heavy elements' by next to nothing, and Bi's in Bi₂Se₃ by over half."], "structure": {"cell": {"a": 3.559, "c": 22.667}, "sites": [["Sc", "3a", 0, 0, 0], ["Sc", "3a", 0, 0, 0.201], ["Sn", "3a", 0, 0, 0.433], ["S", "3a", 0, 0, 0.6015]], "relaxed_in": "r²SCAN", "starting_structure": "a calculated one from the Alexandria database"}, "values": {"sites": {"Sn": {"isomer_shift_mm_per_s": 2.15, "quadrupole_splitting_mm_per_s": 2.49, "Vzz_1e21_V_per_m2": -30.0, "asymmetry": 0, "Vzz_axis": "along c"}}}, "ground_state": {"method": "r²SCAN", "program": "dft", "energy_above_hull_meV_per_atom": 79, "magnetic_order": "none"}, "notes_on_the_results": {"notes": ["By Löwdin's projections, Sn's valence shell holds 1.53 s and 2.99 p electrons, of which the p orbital along the axis of Vzz holds 1.28 electrons, and the two across it 0.86 each on average. These counts move charge from anions to cations, so they compare only between sites with like neighbours, and to about 0.03 electron. In our tests such counts followed large changes of a gradient, but not always those of about 10%. In a few test crystals an s electron was worth about +3.6 mm/s of shift, and a p electron −0.4."]}, "run_times": {"this_property": ["r²SCAN single point with electric field gradients, 2 runs (4 atoms): 12 s (6,125 k-points) and 25 s (16,000 k-points) on 16 vCPUs (AMD EPYC).", "r²SCAN single point (4 atoms, 2,700 k-points): 31 s on 4 vCPUs (AMD EPYC).", "Together these used 12 vCPU-minutes."]}}